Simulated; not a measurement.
{"formula": "Cs2LiAu3F12", "space_group": "R-3", "property": "relaxed structure and formation energy", "method": {"name": "r²SCAN", "program": "our DFT code", "known_error": "On oxides and halides in our tests, it missed measured formation enthalpies by 0.07 eV per atom and volumes by 1% on average. Its competing phases and elements may have used any of our builds. Put on one zero, their energies agreed within 0.13 meV per atom in nine of ten, but about one magnetic run in fifty ended in another state."}, "notes": ["A learned potential took the relaxation's first steps, and DFT finished it. No distortion of lower symmetry was looked for, except any that an order of spins or orbitals brings, so the crystal may be unstable against one.", "The values with spin–orbit coupling rest on a further run, with no atom moved. All the others leave it out. In our tests on six compounds, our DFT code and VASP differed by 0.01 eV per atom on average in the coupling's effect on the formation energy.", "The hull is built from a list of measured and predicted phases of these elements, in the same method. Most of those were relaxed by a learned potential and then loosely by DFT, which in a few left the potential's cell as it was.", "In our tests the cohesive energies of 22 transition metals missed by 0.4 eV per atom on average, and a compound carries its elements' errors in proportion.", "A label such as F1 counts that element's sites, in the structure's order.", "The formation energy is relative to bcc Cs, bcc Li, fcc Au and F₂ molecules.", "Our list of phases has no other structure of this formula, so none was compared.", "In our tests on compounds of Rh, Ir, Pd, Pt or Au with oxygen or a halogen, the gap in r²SCAN was typically 30 to 50% narrower than HSE06's, which may itself be too wide.", "With spin–orbit coupling a gap in r²SCAN is usually too narrow, so it needn't be nearer the real one than the gap without."], "values": {"formation_energy_eV_per_atom": -1.954, "energy_above_hull_meV_per_atom": 0, "cohesive_energy_eV_per_atom": 3.27, "band_gap_eV": 2.95, "gap_is_direct": false, "least_direct_gap_eV": 2.99, "density_g_per_cm3": 5.9, "volume_Å3_per_atom": 17.08, "magnetic_order": "none", "formation_energy_with_spin_orbit_eV_per_atom": -1.974, "band_gap_with_spin_orbit_eV": 2.83, "least_direct_gap_with_spin_orbit_eV": 2.87, "dimensions_of_bonding": 3, "is_polar": false, "nearest_neighbours_Å": {"Au–F": 1.93, "Li–F": 2.06, "Cs–F": 2.98}, "neighbours": {"Cs": "9 F (3 at 2.98, 3 at 3.06 and 3 at 3.38 Å) [3 more F at 3.66 Å]", "Li": "6 F at 2.06 Å [LiF₆ octahedron]", "Au": "4 F (2 at 1.93 and 2 at 1.94 Å) [AuF₄ square]", "F1": "1 Au at 1.94 Å, 1 Li at 2.06 Å and 1 Cs at 3.38 Å", "F2": "1 Au at 1.93 Å and 2 Cs at 2.98 and 3.06 Å"}, "shortest_distances_of_other_pairs_Å": {"Li–Au": 3.61, "Au–Au": 3.99}, "lowest_mixture_of_other_formulas": [{"formula": "CsAuF4", "space_group": "Immm", "share_of_atoms": 0.667, "formation_energy_eV_per_atom": -1.966, "structure_is_from": "the Materials Project"}, {"formula": "LiAuF4", "space_group": "C2/c", "share_of_atoms": 0.333, "formation_energy_eV_per_atom": -1.917, "structure_is_from": "the Materials Project"}], "energy_above_that_mixture_meV_per_atom": -5}, "structure": {"cell": {"a": 7.984, "c": 16.705}, "sites": [["Cs", "6c", 0, 0, 0.3696], ["Li", "3a", 0, 0, 0], ["Au", "9d", 0.5, 0, 0.5], ["F", "18f", 0.0139, 0.218, 0.9289], ["F", "18f", 0.0583, 0.6006, 0.897]], "relaxed_in": "r²SCAN", "before_relaxation": {"source": "a guess, made by putting other elements into another crystal's structure, and relaxing or resizing it with learned potentials", "space_group": "R-3", "cell": {"a": 7.985, "c": 16.725}, "sites": [["Cs", "6c", 0, 0, 0.3685], ["Li", "3a", 0, 0, 0], ["Au", "9d", 0.5, 0, 0.5], ["F", "18f", 0.0144, 0.219, 0.9293], ["F", "18f", 0.0586, 0.5987, 0.896]]}}, "notes_on_the_results": {"notes": ["Through its 6 F, Li shares corners with 6 Au. Through its 4 F, Au shares corners with 2 Li. That count leaves out Cs.", "The relaxed crystal is itself among the listed phases, one built by analogy with a form of Cs₂LiRh₃F₁₂.", "No moments survive from a start with parallel spins.", "The band gap is indirect, from Γ to the zone-boundary point k = (0, 0.5, 1). The least direct gap lies at Γ. Here k is in the reciprocal axes of the conventional cell."]}, "run_times": {"relaxation_and_ground_state": ["The learned potential PET-MAD, first guess at the structure, which DFT may not use (18 atoms): 14 s on 4 vCPUs (AMD EPYC).", "Our DFT code, r²SCAN single point, 3 runs (18 atoms): from 7 s (3×3×3 k-mesh) to 44 s (5×5×5 k-mesh) on 4 vCPUs (Intel Xeon), summing to 93 s.", "Our DFT code, r²SCAN relaxation (18 atoms, 50 k-points, 5 steps): 8 s on 16 vCPUs (Intel Xeon).", "Our DFT code, r²SCAN single point with band energies, 2 runs (18 atoms, 50 k-points): 12 s (bands at 47 k-points) and 19 s (bands at 50 k-points) on 16 vCPUs (Intel Xeon).", "Our DFT code, r²SCAN+SOC single point with band energies, 2 runs (18 atoms, 3×3×3 k-mesh): 9 s (with a search for the band edges over many further k-points) and 16 s (bands at 10 k-points) on 16 vCPUs (Intel Xeon).", "Together these used 24 vCPU-minutes."]}}